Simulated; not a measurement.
{"formula": "KCoMoCl6", "space_group": "C2", "property": "relaxed structure and formation energy", "method": {"name": "r²SCAN+U+rVV10 (U = 2.3 eV on Co and 2.7 eV on Mo)", "program": "dft", "known_error": "On oxides and halides with a U in our tests, it missed measured formation enthalpies by 0.03 eV per atom and volumes by 2% on average. Its competing phases and elements may have used any of our builds. Put on one zero, their energies agreed within 0.13 meV per atom in nine of ten, but about one magnetic run in fifty ended in another state."}, "notes": ["A learned potential took the relaxation's first steps, and DFT finished it. No distortion of lower symmetry was looked for, except any that an order of spins or orbitals brings, so the crystal may be unstable against one.", "The hull is built from a list of measured and predicted phases of these elements, in the same method. Most of those were relaxed by a learned potential and then loosely by DFT, which in a few left the potential's cell as it was.", "The energies of the metals with a U, and of O₂, F₂ and Cl₂, each have a shift that is fitted to measured formation enthalpies.", "A label such as Cl1 counts that element's sites, in the structure's order.", "The crystal's structure is within 0.1 Å of space group P312.", "The formation energy is relative to bcc K, Co's fitted energy, Mo's fitted energy and Cl₂'s fitted energy.", "Our list of phases has no other structure of this formula, so none was compared.", "r²SCAN+U+rVV10 can choose the wrong magnetic order, or give one to a crystal that really has none.", "With a U, an order of the d orbitals can distort a crystal far more than it really does."], "caution": "Some of these results are doubtful; see the notes after them.", "values": {"formation_energy_eV_per_atom": -1.439, "energy_above_hull_meV_per_atom": 13, "band_gap_eV": 2.87, "gap_is_direct": false, "least_direct_gap_eV": 2.88, "density_g_per_cm3": 2.83, "volume_Å3_per_atom": 26.51, "magnetic_order": "ferrimagnetic", "kind_of_order_is_decided_in_this_method": true, "net_moment_μB_per_formula_unit": 0.0, "dimensions_of_bonding": 3, "is_polar": false, "nearest_neighbours_Å": {"Co–Cl": 2.45, "Mo–Cl": 2.47, "K–Cl": 3.07}, "neighbours": {"K": "6 Cl at 3.07 Å [KCl₆ octahedron, angles 81 to 99°]", "Co": "6 Cl at 2.45 Å [CoCl₆ octahedron, angles 84 to 96°]", "Mo": "6 Cl at 2.47 Å [MoCl₆ octahedron, angles 83 to 95°]", "Cl1": "1 Co at 2.45 Å, 1 Mo at 2.47 Å (Co–Cl–Mo 97°) and 1 K at 3.07 Å", "Cl2": "1 Co at 2.45 Å, 1 Mo at 2.47 Å (Co–Cl–Mo 96°) and 1 K at 3.07 Å", "Cl3": "1 Co at 2.45 Å, 1 Mo at 2.47 Å (Co–Cl–Mo 96°) and 1 K at 3.07 Å"}, "shortest_distances_of_other_pairs_Å": {"Co–Mo": 3.66}, "lowest_mixture_of_other_formulas": [{"formula": "K3MoCl6", "space_group": "P2_1/c", "share_of_atoms": 0.37, "formation_energy_eV_per_atom": -1.921, "structure_is_from": "the Materials Project"}, {"formula": "CoCl2", "space_group": "R-3m", "share_of_atoms": 0.333, "formation_energy_eV_per_atom": -1.06, "structure_is_from": "the Materials Project"}, {"formula": "MoCl3", "space_group": "C2/m", "share_of_atoms": 0.296, "formation_energy_eV_per_atom": -1.308, "structure_is_from": "the Materials Project"}], "energy_above_that_mixture_meV_per_atom": 13}, "structure": {"cell": {"a": 6.327, "b": 11.028, "c": 6.84, "beta": 90.1}, "sites": [["K", "2a", 0, 0, 0], ["Co", "2b", 0, 0.6669, 0.5], ["Mo", "2b", 0, 0.3338, 0.5], ["Cl", "4c", 0.1324, 0.5014, 0.706], ["Cl", "4c", 0.1787, 0.8182, 0.7035], ["Cl", "4c", 0.1827, 0.1813, 0.7047]], "relaxed_in": "r²SCAN+U+rVV10 (U = 2.3 eV on Co and 2.7 eV on Mo)", "before_relaxation": {"source": "a calculated one from the Alexandria database", "space_group": "P312", "cell": {"a": 6.401, "c": 7.059}, "sites": [["K", "1a", 0, 0, 0], ["Co", "1d", "1/3", "2/3", 0.5], ["Mo", "1f", "2/3", "1/3", 0.5], ["Cl", "6l", 0.3695, 0.0005, 0.6975]]}}, "notes_on_the_results": {"notes": ["The crystal's relaxation began in space group P312 with 9 atoms in the primitive cell, and didn't keep that symmetry.", "Through its 6 Cl, Co shares edges with 3 Mo. Through its 6 Cl, Mo shares edges with 3 Co. That count leaves out K.", "Occupations of the d shells' natural orbitals, out of 1 for each spin, with U = 2.3 eV on Co and 2.7 eV on Mo: Co, majority 1.00 × 5 and minority 0.99 × 2, 0.13 × 2, 0.03; Mo, majority 0.99 × 2, 0.98, 0.35 × 2 and minority 0.28 × 2, 0.09 × 3.", "The electrons with a U may settle in several states, and this is the lowest that a search found in this cell. The orbitals with a U have less symmetry than the starting structure, and the atoms were free to follow.", "The band gap is indirect, from the zone-boundary point k = (0, 1, 0) to a point near k = (0.34, 0.99, −0.33). Both edges of the gap belong to the spin of the negative moments. The least direct gap within one spin lies at the zone-boundary point k = (0, 1, 0). Here k is in the reciprocal axes of the conventional cell.", "The gap in r²SCAN+U+rVV10 may be too narrow, but a U on Mo or W can also open a gap in a crystal that is really a metal."]}, "run_times": {"relaxation_and_ground_state": ["The learned potential PET-OMat, first guess at the structure, which DFT may not use (9 atoms): 15 s on 4 vCPUs (Intel Xeon).", "r²SCAN+U+rVV10 single point, 3 runs (9 atoms, 4×4×4 k-mesh, spin-polarised): 43 s to 3.4 min each on 4 vCPUs (Intel Xeon), summing to 6.8 min.", "r²SCAN+U+rVV10 search for the lowest filling of the orbitals, 3 runs (9 atoms, 12 k-points, spin-polarised, light settings): 24 s to 3.3 min each on 4 vCPUs (Intel Xeon), summing to 6.5 min.", "r²SCAN+U+rVV10 single point, 18 runs: from 10 s (9 atoms, 36 k-points, light settings) to 55 s (9 atoms, 4×4×4 k-mesh, spin-polarised) on 4 vCPUs (Intel Xeon), summing to 7.2 min.", "r²SCAN+U+rVV10 single point, 8 runs (18 atoms, spin-polarised, light settings): from 9 s (20 k-points) to 15 s (18 k-points) on 16 vCPUs (Intel Xeon), summing to 96 s.", "r²SCAN+U+rVV10 relaxation, 7 runs (spin-polarised): from 23 s (9 atoms, 4×4×4 k-mesh, 6 steps) to 56 s (18 atoms, 96 k-points, 4 steps) on 16 vCPUs (Intel Xeon), summing to 4.0 min.", "r²SCAN+U+rVV10 single point with band energies, 2 runs (9 atoms, 192 k-points, spin-polarised): 17 s (bands at 20 k-points) and 36 s (bands at 90 k-points) on 16 vCPUs (Intel Xeon).", "Together these used 3.1 vCPU-hours."]}}